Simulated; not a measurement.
{"formula": "Ca2MgMoO6", "space_group": "P2_1/c", "property": "Seebeck coefficient against doping and temperature", "of": {"carriers": "electrons"}, "method": {"name": "Boltzmann equation at a constant relaxation time, on r²SCAN's bands with spin–orbit coupling", "program": "The DFT code and BoltzTraP2 26.3.1", "known_error": "In our only tests with gaps over 1 eV in r²SCAN, on three oxides and TiCoSb, whose gaps reach 2.2 eV, it fell short of all 14 measured coefficients, typically by a third."}, "notes": ["BoltzTraP2 interpolated the bands from 137 k-points that symmetry leaves distinct, and misses further points near the edges by about 4 meV.", "Each mass is that of one parabolic band with as many electrons and the same conductivity or Seebeck coefficient.", "The values without an axis are for grains of all orientations side by side. In so low a symmetry the axes are the conductivity's principal ones, which are found anew at each doping and temperature.", "While one sign of carrier conducts, the coefficient depends on how the relaxation time changes with energy, and not on its length. The second set of values has scattering in proportion to the density of states, which in doped crystals missed measurements by more, nearly always falling short, and sometimes had the wrong sign.", "Doping only moves the Fermi level in the static crystal's bands, which is crude at 10²¹ per cm³. Phonon drag and polarons are left out, and whether the crystal can be so doped or so heated isn't calculated.", "The remaining notes are on the crystal's structure and ground state.", "The gap in r²SCAN is typically 20 to 30% too narrow, by our tests."], "caution": "Some of these results are doubtful; see the notes after them.", "structure": {"cell": {"a": 5.39, "b": 5.551, "c": 9.378, "beta": 124.97}, "sites": [["Ca", "4e", 0.236, 0.0523, 0.7479], ["Mg", "2a", 0, 0, 0], ["Mo", "2d", 0.5, 0, 0.5], ["O", "4e", 0.1698, 0.195, 0.4563], ["O", "4e", 0.2592, 0.716, 0.4511], ["O", "4e", 0.348, 0.0272, 0.2595]], "relaxed_in": "r²SCAN", "starting_structure": "a calculated one from the Alexandria database"}, "values": {"net_doping_per_cm3": [1e+18, 1e+19, 1e+20, 1e+21], "seebeck_coefficient_microvolt_per_K": {"300 K": [-621, -425, -248, -120], "600 K": [-758, -559, -364, -183], "900 K": [-808, -610, -412, -219]}, "seebeck_coefficient_with_scattering_by_density_of_states_microvolt_per_K": {"300 K": [-502, -305, -125, -33], "600 K": [-638, -440, -247, -87], "900 K": [-715, -517, -320, -137]}, "seebeck_coefficient_by_axis_microvolt_per_K": {"best conducting": {"300 K": [-607, -412, -234, -132], "600 K": [-754, -556, -361, -186], "900 K": [-812, -613, -416, -224]}, "second": {"300 K": [-611, -415, -240, -116], "600 K": [-771, -573, -377, -188], "900 K": [-812, -614, -415, -219]}, "third": {"300 K": [-654, -458, -277, -109], "600 K": [-746, -548, -352, -172], "900 K": [-800, -602, -404, -212]}}, "conductivity_over_relaxation_time_1e18_per_ohm_m_s": {"300 K": [0.014, 0.14, 1.4, 11], "600 K": [0.01, 0.099, 0.98, 8.6], "900 K": [0.0071, 0.071, 0.7, 6.4]}, "conductivity_over_relaxation_time_by_axis_1e18_per_ohm_m_s": {"best conducting": {"300 K": [0.018, 0.18, 1.6, 12], "600 K": [0.011, 0.11, 1.1, 9.5], "900 K": [0.008, 0.08, 0.79, 7.2]}, "second": {"300 K": [0.014, 0.14, 1.3, 12], "600 K": [0.01, 0.1, 1.0, 9.3], "900 K": [0.0074, 0.074, 0.74, 6.8]}, "third": {"300 K": [0.011, 0.11, 1.1, 9.5], "600 K": [0.0085, 0.085, 0.83, 7.0], "900 K": [0.0057, 0.057, 0.56, 5.0]}}, "fermi_level_above_the_conduction_band_bottom_eV": {"300 K": [-0.11, -0.05, 0.02, 0.11], "600 K": [-0.31, -0.19, -0.07, 0.06], "900 K": [-0.54, -0.36, -0.18, 0.0]}, "conductivity_mass_in_electron_masses": {"300 K": [2.0, 2.0, 2.1, 2.5], "600 K": [2.8, 2.8, 2.9, 3.3], "900 K": [4.0, 4.0, 4.0, 4.4]}, "seebeck_mass_in_electron_masses": {"300 K": [2.7, 2.7, 3.1, 4.5], "600 K": [3.9, 3.9, 3.9, 4.1], "900 K": [3.8, 3.8, 3.8, 3.8]}, "highest_power_factor_over_relaxation_time_1e10_W_per_m_K2_s": {"300 K": 16, "600 K": 29, "900 K": 31}, "doping_at_that_power_factor_per_cm3": {"300 K": 1e+21, "600 K": 1e+21, "900 K": 1e+21}, "seebeck_coefficient_at_that_power_factor_microvolt_per_K": {"300 K": -120, "600 K": -183, "900 K": -219}, "gap_of_these_bands_eV": 2.93}, "ground_state": {"method": "r²SCAN", "program": "dft", "energy_above_hull_meV_per_atom": 0, "magnetic_order": "none"}, "notes_on_the_results": {"notes": ["The bands have a gap of 2.93 eV, against a gap of 2.94 eV without spin–orbit coupling.", "Within 0.3 eV of their bottom, the conduction bands have minima at Γ (one valley), at the zone-boundary point k = (0.5, 0.5, −0.5) (one valley, 0.06 eV higher), at the zone-boundary point k = (0.5, 0.5, −0.5) (one valley, 0.07 eV higher), at the zone-boundary point k = (0, 0, 0.5) (one valley, 0.14 eV higher) and further off at other points. Here k is in the reciprocal axes of the conventional cell. Valleys with a barrier of under 15 meV between them count as one.", "The highest power factor is sought among the dopings of 10¹⁷ to 10²¹ per cm³ that give the coefficient the carriers' own sign, and leave the Fermi level within 0.5 eV of the gap. At 300, 600 and 900 K it is still rising at one of those limits."]}, "run_times": {"this_property": ["r²SCAN+SOC single point with band energies, 3 runs (20 atoms, 36 k-points): from 8 s (bands at 5 k-points) to 46 s (bands at 115 k-points) on 16 vCPUs, summing to 80 s.", "BoltzTraP2, band interpolation and Boltzmann transport (20 atoms, 21 bands, 137 irreducible k-points): 9 s on 4 vCPUs (Intel Xeon).", "BoltzTraP2, band interpolation and search for valleys (20 atoms, 21 bands, 137 irreducible k-points): 3 s on 4 vCPUs (Intel Xeon).", "Together these used 22 vCPU-minutes."]}}